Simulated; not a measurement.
{"formula": "K2SrMgCl6", "space_group": "P2_1/c", "property": "relaxed structure and formation energy", "method": {"name": "r²SCAN+rVV10", "program": "dft"}, "notes": ["A learned potential took the relaxation's first steps, and DFT finished it. No distortion of lower symmetry was looked for, except any that an order of spins or orbitals brings, so the crystal may be unstable against one.", "The hull is built from a list of measured and predicted phases of these elements, in the same method. Most of those were relaxed by a learned potential and then loosely by DFT, which in a few left the potential's cell as it was.", "A label such as Cl1 counts that element's sites, in the structure's order.", "The formation energy is relative to bcc K, fcc Sr (ferromagnetic in r²SCAN+rVV10, unlike the real metal; the moments lower that metal by about 8 meV per Sr atom), hcp Mg and Cl₂ molecules.", "Our list of phases has no other structure of this formula, so none was compared.", "The gap of a halide in r²SCAN+rVV10 is typically 25 to 35% too narrow, by our tests."], "values": {"formation_energy_eV_per_atom": -2.461, "energy_above_hull_meV_per_atom": 29, "cohesive_energy_eV_per_atom": 3.81, "band_gap_eV": 6.14, "gap_is_direct": false, "least_direct_gap_eV": 6.17, "density_g_per_cm3": 2.46, "volume_Å3_per_atom": 27.18, "magnetic_order": "none", "dimensions_of_bonding": 3, "is_polar": false, "nearest_neighbours_Å": {"Mg–Cl": 2.5, "Sr–Cl": 2.84, "K–Cl": 3.11}, "neighbours": {"K": "8 Cl at 3.11 to 3.63 Å [1 more Cl at 4.16 Å]", "Sr": "6 Cl (2 at 2.84, 2 at 2.85 and 2 at 2.86 Å) [SrCl₆ octahedron]", "Mg": "6 Cl (2 at 2.50, 2 at 2.51 and 2 at 2.53 Å) [MgCl₆ octahedron]", "Cl1": "1 Mg at 2.50 Å, 1 Sr at 2.84 Å and 2 K at 3.11 and 3.12 Å", "Cl2": "1 Mg at 2.51 Å, 1 Sr at 2.85 Å and 3 K (1 at 3.11, 1 at 3.33 and 1 at 3.63 Å)", "Cl3": "1 Mg at 2.53 Å, 1 Sr at 2.86 Å and 3 K (1 at 3.13, 1 at 3.34 and 1 at 3.55 Å)"}, "lowest_mixture_of_other_formulas": [{"formula": "KMgCl3", "space_group": "Pnma", "share_of_atoms": 0.417, "formation_energy_eV_per_atom": -2.292, "structure_is_from": "Alexandria"}, {"formula": "KSr2Cl5", "space_group": "P2_1/c", "share_of_atoms": 0.4, "formation_energy_eV_per_atom": -2.785, "structure_is_from": "the Materials Project"}, {"formula": "K4MgCl6", "space_group": "R-3c", "share_of_atoms": 0.183, "formation_energy_eV_per_atom": -2.296, "structure_is_from": "Alexandria"}], "energy_above_that_mixture_meV_per_atom": 29}, "structure": {"cell": {"a": 7.097, "b": 7.465, "c": 12.418, "beta": 124.27}, "sites": [["K", "4e", 0.2762, 0.0723, 0.7525], ["Sr", "2a", 0, 0, 0], ["Mg", "2d", 0.5, 0, 0.5], ["Cl", "4e", 0.1682, 0.0264, 0.2681], ["Cl", "4e", 0.2612, 0.6824, 0.0499], ["Cl", "4e", 0.3766, 0.2149, 0.053]], "relaxed_in": "r²SCAN+rVV10", "before_relaxation": {"source": "a calculated one from the Alexandria database", "space_group": "P2_1/c", "cell": {"a": 7.286, "b": 7.559, "c": 12.694, "beta": 124.58}, "sites": [["K", "4e", 0.2714, 0.0625, 0.7512], ["Sr", "2a", 0, 0, 0], ["Mg", "2d", 0.5, 0, 0.5], ["Cl", "4e", 0.1729, 0.027, 0.2678], ["Cl", "4e", 0.2663, 0.6885, 0.0472], ["Cl", "4e", 0.3676, 0.2206, 0.052]]}}, "notes_on_the_results": {"notes": ["Through its 6 Cl, Sr shares corners with 6 Mg. Through its 6 Cl, Mg shares corners with 6 Sr. That count leaves out K.", "No moments survive from a start with parallel spins.", "The band gap is indirect, from the zone-boundary point k = (0.5, 0, 0) to Γ. The least direct gap lies at Γ. Here k is in the reciprocal axes of the conventional cell."], "on_the_method": {"known_error": "On compounds with a large volume per atom in our tests, it missed measured formation enthalpies by 0.06 eV per atom and volumes by 1.7% on average. Its competing phases and elements may have used any of our builds. Put on one zero, their energies agreed within 0.13 meV per atom in nine of ten, but about one magnetic run in fifty ended in another state."}}, "run_times": {"relaxation_and_ground_state": ["The learned potential PET-MAD, first guess at the structure, which DFT may not use (20 atoms): 13 s on 4 vCPUs (AMD EPYC).", "r²SCAN+rVV10 single point, 2 runs (20 atoms): 8 s (72 k-points) and 9 s (24 k-points, spin-polarised) on 16 vCPUs.", "r²SCAN+rVV10 relaxation (20 atoms, 24 k-points, 4 steps): 11 s on 16 vCPUs (Intel Xeon).", "r²SCAN+rVV10 single point with band energies, 2 runs (20 atoms, 24 k-points): 12 s (bands at 45 k-points) and 14 s (bands at 54 k-points) on 16 vCPUs.", "Together these used 15 vCPU-minutes."]}}